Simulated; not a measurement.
{"formula": "Ti3Nb", "space_group": "Pmmn", "property": "optical response and colour of a metal", "method": {"name": "r²SCAN", "program": "dft", "known_error": "In our tests on 21 metals, its reflectance near 633 nm missed the measured one by 4 percentage points in the median, but by 19 to 28 in copper, TiN and AuAl₂, and in an earlier test by 38 in VN."}, "notes": ["The spectrum is that of independent particles, without local fields or spin–orbit coupling. The free electrons' damping isn't calculated, but taken as 0.1 eV. The transitions between bands are smeared by 0.1 eV, and their lifetimes, which would smooth peaks and dips, are left out.", "A reflectance is a flat surface's at normal incidence, and the colour is that of its mirror reflection in daylight. They and ε are means over polarisations. The film is free-standing and has that mean ε, and the sunlight is AM1.5G. The sphere is far smaller than the wavelength, and a value for a range is a mean over photon energy.", "The lowest plasmon is taken as the first energy at which ε₁ rises through zero with an ε₂ under 2, or under 5 if that zero is sharp. The strongest peak of energy loss can lie far higher. Over 8 eV ε₁ often grazes zero, so the plasmon can be many eV wide, and another zero could have counted. Its energy hasn't been tested against measurement."], "structure": {"origin_choice": 2, "cell": {"a": 4.716, "b": 5.626, "c": 5.257}, "sites": [["Ti", "2a", 0.25, 0.25, 0.1435], ["Ti", "4e", 0.25, 0.0013, 0.6385], ["Nb", "2b", 0.25, 0.75, 0.1254]], "relaxed_in": "r²SCAN", "starting_structure": "a calculated one from the Open Quantum Materials Database"}, "values": {"unscreened_plasma_energy_of_free_electrons_eV": 3.97, "least_unscreened_plasma_energy_over_polarisations_eV": 3.81, "polarisation_of_plasmon_and_onset": "none, as they are those of the mean ε", "lowest_plasmon_eV": 9.79, "interband_onset_eV": null, "reflectance_percent": {"450 nm": 56, "550 nm": 58, "633 nm": 58, "650 nm": 58}, "permittivity_at_633_nm": {"ε1": 0.72, "ε2": 28}, "interband_ε2": {"0.5 eV": 67, "0.75 eV": 46, "1 eV": 40, "1.25 eV": 32, "1.5 eV": 30, "2 eV": 28, "3 eV": 21, "5 eV": 8.7}, "colour_CIELAB": {"L*": 81, "a*": 0, "b*": 2, "C*": 2}, "sunlight_absorbed_by_an_opaque_piece_percent": 39, "daylight_through_a_10_nm_film_percent": 17, "width_of_hyperbolic_range_eV": 0.0, "absorption_of_a_small_sphere_in_water_um2_per_um3": {"400 to 700 nm": 11, "700 to 1350 nm": 4.4}, "mean_interband_ε2_from_800_to_2500_nm": 41}, "ground_state": {"method": "r²SCAN", "program": "dft", "energy_above_hull_meV_per_atom": 70, "magnetic_order": "none"}, "notes_on_the_results": {"notes": ["The free electrons' plasma energy is 3.97 eV (3.9 along a, 3.8 along b and 4.2 along c). The mean ε₁ first rises through zero at 1.37 eV, but with an ε₂ of 31 that is too damped to count as a plasmon. The lowest zero that is sharp, or has little loss, is the plasmon at 9.79 eV.", "Up to 8 eV, the mean ε₂ of the transitions between bands has a local peak of 4.2 at 7.4 eV. It is already over 1 at 0.3 eV, the lowest energy that is looked at, so no onset is given. A clear window, in which it stays under 1 just above the plasmon, is looked for only where the plasmon lies under 5 eV.", "At 633 nm, by axis, ε is −4.5 + 32i along a, 5.3 + 28i along b and 1.4 + 23i along c. Depending on the polarisation, it reflects 64% along a, 56% along b and 55% along c, a contrast of 8 points by the unrounded values.", "The absorption of a small sphere of it in water has no strong, clear peak between 0.5 and 5 eV, but rises to 44 μm² per μm³ by 5 eV. The sphere's plasmon needs ε₁ near −3.5 and a small ε₂.", "From 1.12 eV to 2.76 eV, ε₁ is negative for one polarisation and positive for another. But to count as hyperbolic it has to be larger in size than ε₂ in both, and no such range is 0.05 eV wide. Within that stretch it comes nearest at 1.29 eV, where ε is −3.0 + 37i along a, 5.2 + 25i along b and −6.8 + 34i along c."]}, "run_times": {"this_property": ["r²SCAN single point with independent-particle optics (8 atoms, 420 k-points, 210-point k-mesh for the optics, 134 bands, k·p interpolation between the k-points): 73 s on 4 vCPUs (AMD EPYC)."]}}